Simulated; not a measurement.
{"formula": "CoRh6Pt", "space_group": "P4/mmm", "property": "magnetocrystalline anisotropy and orbital moments", "method": {"name": "r²SCAN with spin–orbit coupling, in the projected form, by second variation, summed by tetrahedra", "program": "dft", "known_error": "On 20 ferromagnetic metals in our tests, given their measured structures and orders, it had the measured easy direction for 16 and the anisotropy constant within a factor of two for 10, but another order can reverse its sign. r²SCAN has no unique form for spins that can tilt. On 60 random magnets with small cells, in the DFT code but with smearing, older PAW data and coarser k-meshes, the spin–orbit part in its multicollinear form, which we trust less, differed from the projected form's by a median of 21%, and had the other sign for 6. In the projected form, second variation came within 10% of self-consistent runs for 56 of the 58 of those that had both."}, "notes": ["The anisotropy is for 0 K, and includes the dipolar energy. We haven't tested the orbital moments against measurements.", "An element's sites are numbered as they come in the structure.", "The remaining notes are on the crystal's structure and ground state.", "r²SCAN puts the magnetic metals Cr, Fe and Co too low in energy beside many of their compounds, so one that has been made can seem unstable, most of all where that element is among its competing phases.", "r²SCAN can give a metal moments that are too large, or that the real one lacks, and can choose the wrong order."], "caution": "Some of these results are doubtful; see the notes after them.", "structure": {"cell": {"a": 3.806, "c": 7.564}, "sites": [["Co", "1a", 0, 0, 0], ["Rh", "1c", 0.5, 0.5, 0], ["Rh", "1d", 0.5, 0.5, 0.5], ["Rh", "4i", 0, 0.5, 0.2422], ["Pt", "1b", 0, 0, 0.5]], "relaxed_in": "r²SCAN", "starting_structure": "a calculated one from the Alexandria database"}, "values": {"anisotropy_constant_MJ_per_m3": -0.18, "anisotropy_energy_meV_per_magnetic_atom": -0.12, "easy_plane_at_right_angles_to": "c", "direction_is_clear_of_the_k_point_error": true, "orbital_moments_μB": {"spins along c": {"Co": 0.061, "Rh1": 0.023, "Rh3": 0.029}, "spins along a": {"Co": 0.068, "Rh1": 0.028, "Rh3": 0.031}}}, "ground_state": {"method": "r²SCAN", "program": "dft", "energy_above_hull_meV_per_atom": 34, "magnetic_order": "antiferromagnetic"}, "notes_on_the_results": {"notes": ["In the calculated order, spins are parallel out to 5.38 Å, and opposed in all of the Co–Co pairs at 7.56 Å and in none at 7.61 Å. The real crystal's pattern can be another.", "Spin–orbit coupling is added to the collinear state by second variation. In r²SCAN the spin moments within atomic spheres are Co ±2.28, Rh1 ±0.40, Rh3 ±0.45 μB. The magnetic atoms are taken to be those of Co.", "The spins lie in the plane at right angles to c. Along c they cost 0.120 meV per magnetic atom more, so K = −0.175 MJ/m³, to within about 0.059 from the k-points and how they are summed.", "In meV per magnetic atom, the energy along a less that along c is made of +0.017 from spin–orbit coupling in second variation with smearing, −0.055 from removing the smearing and −0.082 from the dipolar fields between the atoms (without a sample's shape). Half the change in each element's spin–orbit energy is Co −0.152, Rh +0.849, Pt −0.658. That splits what two elements cause together equally between them, and would add up to the first part if second order were exact. The shares leave out what removing the smearing adds, so they are at best a rough guide to which element causes the anisotropy.", "Orbital moments are means over a site's atoms, projected on orthogonalised (Löwdin) atomic orbitals, in second variation, and positive where parallel to the atom's spin.", "The elements' parts nearly cancel, so second variation may be far off a self-consistent result.", "The dipolar part is summed over the spin density of the run without spin–orbit coupling. It leaves out each atom's field on itself, taking an atom to be all the points that lie nearest to it.", "In its projected form, r²SCAN sees the spin density only along the direction that is being tested, so a tilt of the spins away from that direction has no exchange field.", "By the DFT code's own check, second variation's spin–orbit part may be off even in sign, through terms of higher order in the coupling or too coarse a k-mesh.", "The finest k-mesh has 5,400 points. The directions' energies are summed on it by tetrahedra, which have no smearing but converge more slowly with the k-mesh. The density, the spin and orbital moments and the elements' shares have a Gaussian smearing of 0.1 eV. The PAW data and the cutoff, of 627 eV, are the defaults of the DFT code."]}, "run_times": {"this_property": ["r²SCAN single point (16 atoms, 200 k-points, spin-polarised): 25 s on 8 vCPUs (AMD EPYC).", "NumPy and SciPy, dipolar sum over the spin density: 4 s on 8 vCPUs (AMD EPYC).", "r²SCAN single point with force-theorem magnetic anisotropy, continued from the converged state, 2 runs (16 atoms, 200 k-points, spin-polarised): 3.6 min (1,600-point k-mesh for the non-self-consistent bands) and 8.9 min (5,400-point k-mesh for the non-self-consistent bands) on 8 vCPUs (AMD EPYC).", "Together these used 1.7 vCPU-hours."]}}